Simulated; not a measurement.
{"formula": "Rb4H2ClF", "space_group": "P2/m", "property": "band gap", "method": {"name": "HSE06, without phonons or spin–orbit coupling, but for the values that name the coupling", "program": "dft"}, "notes": ["Coordinates of k are in the reciprocal axes of the conventional cell."], "structure": {"cell": {"a": 7.38, "b": 4.26, "c": 7.423, "beta": 109.54}, "sites": [["Rb", "2m", 0.2391, 0, 0.7197], ["Rb", "2n", 0.2524, 0.5, 0.2713], ["H", "1a", 0, 0, 0], ["H", "1f", 0, 0.5, 0.5], ["Cl", "1e", 0.5, 0.5, 0], ["F", "1g", 0.5, 0, 0.5]], "relaxed_in": "r²SCAN+rVV10", "starting_structure": "a calculated one from the Alexandria database"}, "values": {"band_gap_eV": 4.25, "gap_type": "indirect", "valence_top_at": "zone-boundary point k = (0, 0.5, 0.5)", "conduction_bottom_at": "zone-boundary point k = (0.5, 0, 0)", "least_direct_gap_eV": 4.45, "least_direct_gap_at": "zone-boundary point k = (0.5, 0, 0)", "band_gap_with_spin_orbit_eV": 4.25}, "ground_state": {"method": "r²SCAN+rVV10", "program": "dft", "energy_above_hull_meV_per_atom": 36, "band_gap_eV": 3.57, "magnetic_order": "none"}, "notes_on_the_results": {"notes": ["Spin–orbit coupling doesn't change the gap in r²SCAN on this structure, and so is taken not to change HSE06's."], "on_the_method": {"known_error": "In our tests on ten ionic halides to which it gave 4 to 6 eV, HSE06 was 1.1 to 2.6 eV narrower than the measured band gap."}}, "run_times": {"this_property": ["HSE06 single point with band energies (8 atoms, 45 k-points, bands at 9 k-points): 11 s on 16 vCPUs (Intel Xeon).", "r²SCAN single point, 2 runs (8 atoms): 10 s (48 k-points) and 14 s (168 k-points) on 4 vCPUs (Intel Xeon).", "r²SCAN single point with band energies, 2 runs (8 atoms, 48 k-points): 11 s (bands at 110 k-points) and 16 s (bands at 54 k-points) on 4 vCPUs (Intel Xeon).", "r²SCAN+SOC single point with band energies (8 atoms, 48 k-points, with a search for the band edges over many further k-points): 9 s on 16 vCPUs (Intel Xeon).", "Together these used 8.7 vCPU-minutes.", "Of these, the runs added for a study of the band edges with spin–orbit coupling (methods run: r²SCAN, r²SCAN+SOC) used 5.8 vCPU-minutes.", "A calculation may also rest on runs that weren't added for it."]}}